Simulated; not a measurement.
{"formula": "CsKCd2BiSb", "space_group": "P3m1", "property": "Bader charges", "method": {"name": "r²SCAN+rVV10, with Bader's analysis of the density", "program": "our DFT code", "known_error": "In our tests on over 100 crystals, our DFT code's and VASP's mean charges of an element differed by 0.01 e in the median, and by about 0.3 e at most, in perchlorates, where our DFT code's match a calculation with all the electrons."}, "notes": ["Sites are numbered by element in the order of the structure's list, and are given only where an element's atoms differ by 0.05 e or more.", "A Bader charge is not an oxidation state: in a salt it's usually smaller, and in an alloy it also counts how the atoms share the space.", "Our own script averages the atoms' charges, and gives any maximum of the density on a bond between two like atoms of a non-metal or metalloid to those atoms.", "Electrons between the atoms, as in an electride, count as an atom's unless the density has a maximum there.", "The values leave out spin–orbit coupling.", "The remaining notes are on the crystal's structure and ground state.", "The ground state's two gaps alone don't show whether spin–orbit coupling has inverted the bands."], "caution": "The crystal's structure or ground state is in some doubt; see the notes after the results.", "structure": {"cell": {"a": 4.899, "c": 10.833}, "sites": [["Cs", "1a", 0, 0, 0], ["K", "1a", 0, 0, 0.4946], ["Cd", "1b", "1/3", "2/3", 0.2743], ["Cd", "1c", "2/3", "1/3", 0.7122], ["Bi", "1b", "1/3", "2/3", 0.7346], ["Sb", "1c", "2/3", "1/3", 0.2664]], "relaxed_in": "r²SCAN+rVV10", "starting_structure": "a calculated one from the Open Quantum Materials Database"}, "values": {"mean_charges_e": {"Cs": 0.72, "K": 0.77, "Cd": 0.13, "Bi": -0.82, "Sb": -0.92}, "charges_of_unlike_sites_e": {"Cd1": 0.17, "Cd2": 0.09}, "mean_basin_volumes_Å3": {"Cs": 42.3, "K": 22.7, "Cd": 31.0, "Bi": 49.7, "Sb": 48.6}}, "ground_state": {"method": "r²SCAN+rVV10", "program": "our DFT code", "energy_above_hull_meV_per_atom": 33, "magnetic_order": "none"}, "notes_on_the_results": {"notes": ["The remaining notes are on the crystal's structure and ground state.", "The ground state's bands, in r²SCAN+rVV10, touch or overlap only slightly, and that functional can close a real gap."]}, "run_times": {"this_property": ["Our DFT code, r²SCAN+rVV10 single point with Bader charges (6 atoms, 500 k-points): 35 s on 4 vCPUs (Intel Xeon)."]}}